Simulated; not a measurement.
{"formula": "RbTl2NpCl6", "space_group": "R3", "property": "effective masses", "method": {"name": "r²SCAN+rVV10 without spin–orbit coupling or phonons, as the bare bands' conductivity masses, averaged over each edge's carriers at 300 K", "program": "The DFT code and BoltzTraP2 26.3.1"}, "notes": ["A carrier's mass is the harmonic mean over directions.", "The distance to the next band is the least at one k-point, among the states within 0.1 eV of the edge.", "A density-of-states mass is that of one band with both spins which would hold as many carriers.", "The moments are held in their order, which a real crystal may have lost at 300 K. Another order, even of nearly the same energy, can halve or double a heavy mass.", "Values are capped at 50 mₑ. A heavier mass is only rough, and the interpolation's noise can make it far too light.", "In reality an actinide's 5f bands are much changed by spin–orbit coupling and by correlation, which are left out, so the figures for any edge that is made of them are only a rough guide.", "Coordinates of k are in the reciprocal axes of the conventional cell.", "The remaining notes are on the crystal's structure and ground state.", "A partly filled 5f shell has several states in r²SCAN, and a calculation can end in one that is up to 0.1 eV per atom above the lowest, with another gap and another ranking of the magnetic orders.", "The ground state's moments on neptunium are the spins alone, without the orbital moments that spin–orbit coupling brings. The real moments on neptunium, and their order, may be quite different, or they may vanish.", "r²SCAN puts the filled 5f levels of neptunium too high and the empty ones too low, so the real gap may be much wider than r²SCAN's, as it was by 1.5 to 2 eV in our tests of three dioxides.", "With spin–orbit coupling a gap in r²SCAN+rVV10 is usually too narrow, so it needn't be nearer the real one than the gap without.", "r²SCAN+rVV10 can choose the wrong magnetic order, or give one to a crystal that really has none."], "caution": "Some of these results are doubtful; see the notes after them.", "structure": {"cell": {"a": 7.964, "c": 18.542}, "sites": [["Rb", "3a", 0, 0, 0], ["Tl", "3a", 0, 0, 0.2265], ["Tl", "3a", 0, 0, 0.7426], ["Np", "3a", 0, 0, 0.518], ["Cl", "9b", -0.0052, 0.7358, 0.616], ["Cl", "9b", 0.0696, 0.3449, 0.1112]], "relaxed_in": "r²SCAN+rVV10", "starting_structure": "a calculated one from the Alexandria database"}, "values": {"electron_mass_mₑ": "over 50", "electron_masses_by_direction_mₑ": {"in the ab plane": "over 50", "along c": "over 50"}, "electron_density_of_states_mass_mₑ": 19, "effective_density_of_conduction_states_at_300_K_per_cm3": 2e+21, "conduction_bottom_at": "zone-boundary point k = (0, 0.5, 1)", "distance_to_the_next_conduction_band_of_its_spin_eV": 0.11, "distance_to_the_conduction_bottom_of_the_other_spin_eV": 0.56, "hole_mass_mₑ": "over 50", "hole_masses_by_direction_mₑ": {"in the ab plane": "over 50", "along c": "over 50"}, "hole_density_of_states_mass_mₑ": 19, "effective_density_of_valence_states_at_300_K_per_cm3": 2e+21, "valence_top_at": "Γ", "distance_to_the_next_valence_band_of_its_spin_eV": 0.13, "distance_to_the_valence_top_of_the_other_spin_eV": 2.19}, "ground_state": {"method": "r²SCAN+rVV10", "program": "dft", "energy_above_hull_meV_per_atom": 67, "magnetic_order": "ferromagnetic", "kind_of_order_is_decided_in_this_method": false}, "notes_on_the_results": {"notes": ["Electrons, whose edge lies at the zone-boundary point k = (0, 0.5, 1): 150 mₑ in the ab plane and 170 along c, with a harmonic mean of 160. Their density-of-states mass, that of one band with both spins which would hold as many carriers as all their valleys do, is 18.7 mₑ. At the edge's own wavevector, the next band of its spin lies 0.13 eV higher. Among the states within 0.1 eV of the edge, that vertical distance falls to about 0.11 eV. The other spin's edge lies about 0.56 eV higher.", "Holes, whose edge lies at Γ: 1100 mₑ in the ab plane and 1300 along c, with a harmonic mean of 1200. Their density-of-states mass, that of one band with both spins which would hold as many carriers as all their valleys do, is 18.7 mₑ. At the edge's own wavevector, the next band of its spin lies 0.14 eV lower. Among the states within 0.1 eV of the edge, that vertical distance falls to about 0.13 eV. The other spin's edge lies about 2.19 eV lower.", "The gap of these bands, 1.91 eV, is well under HSE06's, 3.66, so their edges may be other states than the real ones, or have other shapes.", "The remaining notes are on the crystal's structure and ground state.", "The crystal's relaxation moved far from the starting structure.", "The magnetic order is undecided, since the lowest states are too close to rank with confidence. The spins lie 7.7 Å or more apart and hardly couple, so they would be paramagnetic at all but the lowest temperatures."], "on_the_method": {"known_error": "We have no test on magnets or on bands as narrow as its electrons' and holes', whose masses depend strongly on the functional, and whose real carriers often hop as small polarons."}}, "run_times": {"this_property": ["r²SCAN+rVV10 single point with band energies, 4 runs (10 atoms, 128 k-points, spin-polarised): from 61 s (bands at 40 k-points) to 3.3 min (bands at 320 k-points) on 16 vCPUs, summing to 7.0 min.", "BoltzTraP2, band interpolation and Boltzmann transport (10 atoms, 7 bands, 30 irreducible k-points): 4 s on 4 vCPUs (Intel Xeon).", "Together these used 1.9 vCPU-hours."]}}